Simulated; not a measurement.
{"material": "amorphous SiO₂/largely crystalline HfO₂ with an oxide layer of 50% Al and 50% Sc", "family": "dipole layers between amorphous silica and largely crystalline hafnia", "design": {"dopant": "Sc", "codopant": "Al", "share": 50}, "added_cations_1e14_per_cm2": {"Al": 3.63, "Sc": 3.63}, "method": "Learned potentials made this structure. NEP89 quenched the two films, and PET-MAD relaxed them, and then, with every mass set to 25 u, melted the middle of the stack at 5000 K, held it at 3200 K for 4.5 ps, cooled it to 1400 K in 9 ps and then to 100 K, and relaxed it. r²SCAN at 500 eV (PAW, Γ point, dipole correction) then relaxed it for up to 12 steps, towards 0.12 eV/Å. Atoms tagged 0 stayed where the potentials put them, and those tagged 2 moved as one body. The undoped stacks' and crystalline oxides' values were calculated beforehand in the DFT code, with the same PAW files. A threshold shift is the vacuum step of a blank, which is the same stack with a layer of HfO₂, less this stack's.", "check_against_measurements": "This method missed its check: for six elements, differences between mean shifts were 0.32 V off, where 0.25 was allowed and predicting no change gives 0.44. That supports a large change's direction, and not its size. The other quantities are unchecked. Measured with Al alone, in other stacks: +40 mV for each 10¹⁴/cm² (Suarez-Segovia et al., IEEE Electron Device Letters), and +0.12 V for 0.56 nm of its oxide (Zheng et al., IEEE Transactions on Electron Devices, 2022). Measured with Sc alone, in other stacks: −0.05 V for a whole film of its oxide, with fixed charge taken out (Adachi et al., ECS Transactions 11(4), 157, 2007).", "limits": "There is no silicon channel, gate metal or fixed charge, and the layer was put at the interface by hand. The potentials have no explicit long-range electrostatics. PET-MAD's energies favour large dipoles more than r²SCAN's do, so it probably exaggerates differences between layers. The slab's free faces can set its gap. The melt's height is fixed by an assumed volume for each oxide, which the added thickness mostly repeats.", "note": "This is one small glass. Its step scatters from glass to glass by 0.6 to 1.2 V, depending on the layer, so only the mean of many is a prediction. A state's shares are as the DFT code divides it among the atoms, and another division would give other shares.", "zero_of_the_shifts": "The blank only adds HfO₂ to HfO₂, which should shift nothing, yet its vacuum step lies 0.26 ± 0.05 V from that of the stack with no layer, for an unknown cause. So the zero of these shifts is unsure by about that much, and those from the blank were mostly more negative than the measured ones. This layer's mean shift is negative from the blank and positive from the stack with no layer, so the calculation doesn't show which way it moves a threshold.", "threshold_shift_of_all_cells_V": {"mean": -0.108, "standard_error": 0.071, "cells": 127, "mean_from_the_stack_with_no_layer": 0.156}, "r2SCAN": {"vacuum_step_hafnia_less_silica_eV": -1.304, "slab_gap_eV": 4.316, "highest_filled_state_shares": {"O": 0.94, "Si": 0.03, "Hf": 0.0, "Sc": 0.02, "Al": 0.0}, "lowest_empty_state_shares": {"O": 0.39, "Si": 0.0, "Hf": 0.61, "Sc": 0.0, "Al": 0.0}, "threshold_shift_V": -0.245, "largest_force_left_eV_per_angstrom": 0.109, "dopants": {"Al": {"effective_coordination_number": 3.92, "oxygen_bond_angstrom": 1.769, "share_of_its_oxygens_on_Si": 0.42, "share_of_its_oxygens_on_Hf": 0.5}, "Sc": {"effective_coordination_number": 4.39, "oxygen_bond_angstrom": 2.048, "share_of_its_oxygens_on_Si": 0.65, "share_of_its_oxygens_on_Hf": 0.35}}, "Si_O_Si_bridges": 42, "oxygens_on_one_Si": 12, "O_O_bonds": 0}, "structure_from_the_learned_potentials": {"cell_angstrom": [10.5, 10.5, 29.0], "elements": "O O Si O O O O O O O Si O O O Si Si O O Si Si O O Si Si O O Si O Si Si O Si Si Si Si Si O Si Si O Si O Si O O O O O Si O O O O O O Si O O O O O O O Si O O Si O O O O O Hf O O Hf O O O O O Hf Hf Hf O Hf O O O O Hf O O O Hf O O Hf Hf O O O O O O O Hf O O O Hf Hf Hf O O O O O O O O Hf O O O Hf Hf Hf O Hf O Hf O O Hf O O O O Hf Hf Hf O O Sc O Sc O Al Al O Al O O O O O Sc O O O O Al Sc", "tags": "01011101001011010000100101111100011100000000010100001111011111011111100021121221221111222221221111221121121221112112212122112112122221121122122111111111111111111111", "positions_angstrom": [[8.918, 8.432, 8.606], [3.696, 10.297, 12.769], [9.775, 1.052, 7.372], [7.848, 10.072, 10.395], [9.862, 8.336, 10.978], [5.548, 0.655, 11.197], [4.837, 8.443, 8.204], [9.432, 6.732, 13.058], [6.283, 1.078, 8.82], [0.777, 1.049, 6.785], [6.005, 7.214, 11.462], [5.702, 6.305, 5.776], [0.535, 0.387, 11.415], [5.083, 6.573, 10.237], [7.134, 6.383, 6.648], [4.663, 0.421, 13.991], [3.78, 4.45, 5.521], [2.109, 9.531, 5.66], [1.842, 8.138, 6.502], [5.511, 2.351, 8.174], [9.599, 9.453, 13.3], [2.535, 3.349, 7.475], [4.111, 5.93, 6.172], [8.744, 3.395, 10.639], [6.579, 3.515, 7.952], [1.262, 8.085, 12.873], [0.44, 1.461, 10.19], [3.08, 5.174, 12.789], [10.2, 8.066, 12.536], [8.495, 8.582, 10.154], [4.159, 5.885, 7.795], [8.142, 3.76, 7.674], [2.794, 3.078, 9.044], [0.073, 0.296, 12.975], [2.026, 4.286, 11.857], [9.76, 5.174, 12.722], [8.94, 2.442, 7.073], [2.239, 0.499, 6.358], [9.228, 8.556, 7.016], [8.087, 7.658, 6.246], [5.133, 6.892, 8.639], [8.111, 5.044, 6.649], [3.501, 2.99, 6.21], [4.367, 2.756, 9.243], [4.866, 2.257, 6.7], [10.22, 2.777, 10.77], [2.849, 6.98, 5.853], [4.832, 4.93, 14.777], [3.508, 9.333, 8.534], [3.264, 0.193, 7.64], [6.653, 6.576, 8.19], [2.259, 8.384, 8.071], [7.441, 7.511, 10.751], [0.646, 5.179, 11.906], [1.734, 2.913, 12.652], [4.482, 9.952, 11.379], [0.204, 7.961, 6.558], [2.468, 4.163, 10.26], [7.632, 2.203, 10.838], [6.122, 6.53, 12.909], [5.276, 8.624, 11.723], [1.195, 0.124, 14.139], [8.663, 4.085, 9.184], [6.882, 0.857, 10.308], [3.516, 9.753, 10.093], [8.579, 4.507, 11.803], [3.176, 5.244, 14.431], [1.86, 1.808, 9.51], [9.806, 4.285, 14.119], [9.102, 10.183, 6.763], [2.8, 1.732, 5.428], [9.939, 0.973, 8.992], [10.358, 8.095, 23.146], [4.422, 1.991, 14.119], [8.664, 4.878, 19.73], [6.858, 2.848, 23.148], [1.625, 5.318, 19.996], [1.611, 4.141, 23.52], [3.358, 1.372, 21.759], [5.135, 0.138, 19.918], [10.356, 9.347, 21.562], [3.358, 2.846, 23.146], [5.169, 1.454, 18.108], [10.338, 9.17, 19.468], [4.083, 9.916, 15.185], [8.6, 6.675, 17.441], [8.608, 1.702, 23.572], [3.358, 6.623, 21.76], [6.859, 6.622, 21.76], [8.606, 9.391, 23.52], [8.608, 5.51, 22.047], [8.52, 10.221, 19.859], [10.359, 6.625, 21.756], [1.607, 1.7, 23.57], [1.416, 1.357, 18.11], [0.239, 5.775, 17.589], [6.236, 0.091, 13.898], [0.057, 4.388, 19.163], [3.358, 8.096, 23.147], [5.108, 1.7, 23.572], [1.578, 0.053, 19.902], [7.044, 7.783, 18.24], [10.358, 1.374, 21.76], [0.626, 1.79, 16.349], [4.995, 8.094, 19.69], [5.109, 6.95, 23.572], [5.257, 6.729, 18.176], [6.857, 9.346, 21.564], [10.357, 4.097, 21.566], [3.817, 8.287, 17.496], [6.706, 9.348, 19.424], [8.936, 1.799, 17.463], [6.859, 8.095, 23.147], [1.676, 8.158, 18.879], [3.441, 5.713, 17.898], [5.104, 4.141, 23.521], [8.605, 4.142, 23.522], [1.343, 8.595, 16.034], [6.858, 1.373, 21.76], [4.902, 2.962, 19.439], [8.61, 6.95, 23.572], [5.108, 0.26, 22.047], [9.124, 8.089, 16.279], [2.039, 3.188, 18.589], [3.358, 4.096, 21.562], [3.379, 4.352, 19.436], [6.783, 4.02, 19.375], [1.607, 0.261, 22.045], [5.193, 5.421, 19.898], [5.108, 5.511, 22.048], [5.107, 9.39, 23.52], [8.607, 0.261, 22.047], [6.858, 4.095, 21.564], [3.294, 0.507, 18.019], [3.336, 9.343, 19.329], [1.606, 9.391, 23.518], [5.966, 10.102, 17.507], [2.271, 4.114, 15.128], [3.358, 9.345, 21.563], [10.358, 2.846, 23.148], [1.926, 7.004, 17.152], [1.607, 5.511, 22.048], [1.607, 6.95, 23.572], [5.066, 2.664, 16.651], [10.117, 9.693, 15.859], [5.632, 7.452, 15.919], [0.978, 2.767, 14.487], [7.664, 5.762, 15.378], [6.144, 6.303, 14.66], [8.361, 4.196, 15.2], [2.81, 6.704, 15.107], [5.304, 3.186, 15.031], [8.521, 0.602, 15.889], [10.308, 10.401, 17.836], [7.212, 2.165, 18.513], [9.414, 7.544, 19.075], [8.944, 3.61, 16.744], [2.353, 8.823, 14.302], [7.082, 3.057, 14.643], [10.201, 2.388, 18.948], [6.734, 5.294, 17.86], [9.668, 1.56, 13.426], [5.028, 9.04, 16.382], [7.806, 1.21, 14.161]]}, "structure_after_r2SCAN": {"cell_angstrom": [10.5, 10.5, 29.0], "elements": "O O Si O O O O O O O Si O O O Si Si O O Si Si O O Si Si O O Si O Si Si O Si Si Si Si Si O Si Si O Si O Si O O O O O Si O O O O O O Si O O O O O O O Si O O Si O O O O O Hf O O Hf O O O O O Hf Hf Hf O Hf O O O O Hf O O O Hf O O Hf Hf O O O O O O O Hf O O O Hf Hf Hf O O O O O O O O Hf O O O Hf Hf Hf O Hf O Hf O O Hf O O O O Hf Hf Hf O O Sc O Sc O Al Al O Al O O O O O Sc O O O O Al Sc", "tags": "01011101001011010000100101111100011100000000010100001111011111011111100021121221221111222221221111221121121221112112212122112112122221121122122111111111111111111111", "positions_angstrom": [[8.918, 8.432, 8.606], [3.676, 10.403, 12.682], [9.775, 1.052, 7.372], [7.881, 10.127, 10.394], [9.866, 8.388, 10.933], [5.559, 0.674, 11.171], [4.837, 8.443, 8.204], [9.473, 6.814, 13.001], [6.283, 1.078, 8.82], [0.777, 1.049, 6.785], [5.998, 7.263, 11.404], [5.702, 6.305, 5.776], [0.574, 0.399, 11.349], [5.062, 6.587, 10.227], [7.134, 6.383, 6.648], [4.656, 0.595, 13.858], [3.78, 4.45, 5.521], [2.109, 9.531, 5.66], [1.842, 8.138, 6.502], [5.511, 2.351, 8.174], [9.636, 9.533, 13.243], [2.535, 3.349, 7.475], [4.111, 5.93, 6.172], [8.756, 3.419, 10.64], [6.579, 3.515, 7.952], [1.302, 8.178, 12.761], [0.449, 1.488, 10.159], [3.127, 5.297, 12.633], [10.238, 8.145, 12.479], [8.497, 8.633, 10.133], [4.159, 5.885, 7.795], [8.142, 3.76, 7.674], [2.794, 3.078, 9.044], [0.105, 0.383, 12.894], [2.056, 4.389, 11.752], [9.798, 5.265, 12.64], [8.94, 2.442, 7.073], [2.239, 0.499, 6.358], [9.228, 8.556, 7.016], [8.087, 7.658, 6.246], [5.133, 6.892, 8.639], [8.111, 5.044, 6.649], [3.501, 2.99, 6.21], [4.367, 2.756, 9.243], [4.866, 2.257, 6.7], [10.234, 2.804, 10.745], [2.849, 6.98, 5.853], [4.875, 5.076, 14.623], [3.508, 9.333, 8.534], [3.264, 0.193, 7.64], [6.653, 6.576, 8.19], [2.259, 8.384, 8.071], [7.411, 7.585, 10.68], [0.667, 5.267, 11.804], [1.793, 3.01, 12.533], [4.48, 9.986, 11.336], [0.204, 7.961, 6.558], [2.464, 4.235, 10.162], [7.636, 2.233, 10.865], [6.19, 6.552, 12.809], [5.236, 8.648, 11.722], [1.221, 0.222, 14.048], [8.663, 4.085, 9.184], [6.897, 0.892, 10.302], [3.502, 9.77, 10.078], [8.603, 4.567, 11.766], [3.233, 5.407, 14.268], [1.874, 1.817, 9.501], [9.869, 4.38, 14.033], [9.102, 10.183, 6.763], [2.8, 1.732, 5.428], [9.939, 0.973, 8.992], [10.397, 8.31, 22.834], [4.454, 2.174, 13.854], [8.692, 5.078, 19.414], [6.897, 3.062, 22.836], [1.646, 5.511, 19.681], [1.65, 4.355, 23.208], [3.397, 1.587, 21.447], [5.18, 0.328, 19.629], [10.396, 9.561, 21.25], [3.397, 3.061, 22.834], [5.209, 1.627, 17.851], [10.401, 9.345, 19.182], [4.061, 10.137, 15.068], [8.626, 6.814, 17.209], [8.647, 1.916, 23.26], [3.397, 6.838, 21.448], [6.898, 6.837, 21.448], [8.646, 9.605, 23.208], [8.648, 5.725, 21.736], [8.567, 10.466, 19.517], [10.398, 6.839, 21.444], [1.646, 1.914, 23.258], [1.476, 1.548, 17.856], [0.237, 5.949, 17.311], [6.223, 0.213, 13.822], [0.083, 4.53, 18.877], [3.397, 8.311, 22.835], [5.147, 1.915, 23.26], [1.632, 0.245, 19.612], [7.091, 7.932, 18.012], [10.397, 1.588, 21.448], [0.657, 1.986, 16.133], [5.039, 8.294, 19.429], [5.148, 7.165, 23.26], [5.289, 6.923, 17.919], [6.896, 9.56, 21.252], [10.396, 4.312, 21.254], [3.87, 8.479, 17.239], [6.765, 9.532, 19.132], [8.958, 1.869, 17.338], [6.898, 8.31, 22.835], [1.725, 8.328, 18.632], [3.486, 5.894, 17.613], [5.143, 4.356, 23.209], [8.644, 4.357, 23.21], [1.34, 8.704, 15.837], [6.897, 1.588, 21.448], [4.914, 3.158, 19.141], [8.65, 7.164, 23.26], [5.147, 0.474, 21.735], [9.116, 8.227, 16.036], [2.061, 3.398, 18.279], [3.397, 4.311, 21.25], [3.404, 4.544, 19.134], [6.807, 4.202, 19.082], [1.646, 0.475, 21.733], [5.221, 5.613, 19.608], [5.147, 5.725, 21.736], [5.146, 9.605, 23.208], [8.646, 0.476, 21.735], [6.897, 4.31, 21.252], [3.346, 0.695, 17.748], [3.387, 9.531, 19.041], [1.645, 9.605, 23.206], [6.045, 10.28, 17.245], [2.305, 4.311, 14.981], [3.397, 9.559, 21.251], [10.397, 3.061, 22.836], [1.936, 7.14, 16.937], [1.646, 5.725, 21.736], [1.646, 7.165, 23.26], [5.103, 2.807, 16.378], [10.128, 9.806, 15.616], [5.699, 7.63, 15.698], [1.008, 2.944, 14.359], [7.745, 5.872, 15.22], [6.213, 6.407, 14.538], [8.408, 4.288, 15.089], [2.895, 6.885, 14.9], [5.358, 3.339, 14.778], [8.553, 0.757, 15.712], [10.38, 10.569, 17.56], [7.22, 2.318, 18.304], [9.456, 7.743, 18.825], [8.958, 3.705, 16.638], [2.414, 8.948, 14.157], [7.137, 3.192, 14.446], [10.268, 2.519, 18.75], [6.733, 5.455, 17.572], [9.691, 1.65, 13.287], [5.1, 9.224, 16.141], [7.819, 1.329, 13.998]]}, "run_times": ["melt and quench of 2 cells with the learned potential PET-MAD, 64 runs (164 atoms): 2,060 to 5,225 s each on 4 vCPUs (AMD EPYC, Intel Xeon).", "r²SCAN relaxation, 128 runs (164 atoms): 98 to 963 s each on 16 vCPUs (AMD EPYC, Intel Xeon).", "HSE06 single point, 4 runs (164 atoms): 377 to 1,376 s each on 16 vCPUs (AMD EPYC, Intel Xeon)."]}